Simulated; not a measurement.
{"formula": "LaZnAl2", "space_group": "Pnma", "property": "Bader charges", "method": {"name": "r²SCAN, with Bader's analysis of the density", "program": "our DFT code", "known_error": "In our tests on over 100 crystals, our DFT code's and VASP's mean charges of an element differed by 0.01 e in the median, and by about 0.3 e at most, in perchlorates, where our DFT code's match a calculation with all the electrons."}, "notes": ["Sites are numbered by element in the order of the structure's list, and are given only where an element's atoms differ by 0.05 e or more.", "A Bader charge is not an oxidation state: in a salt it's usually smaller, and in an alloy it also counts how the atoms share the space.", "Our own script averages the atoms' charges, and gives any maximum of the density on a bond between two like atoms of a non-metal or metalloid to those atoms.", "Electrons between the atoms, as in an electride, count as an atom's unless the density has a maximum there."], "structure": {"cell": {"a": 7.422, "b": 4.228, "c": 11.361}, "sites": [["La", "4c", 0.1416, 0.25, 0.1371], ["Zn", "4c", 0.0293, 0.25, 0.6552], ["Al", "4c", 0.1901, 0.25, 0.8471], ["Al", "4c", 0.1381, 0.25, 0.4398]], "relaxed_in": "r²SCAN", "starting_structure": "a calculated one from the Alexandria database"}, "values": {"mean_charges_e": {"La": 1.39, "Zn": -1.52, "Al": 0.06}, "charges_of_unlike_sites_e": {"Al1": -0.12, "Al2": 0.25}, "mean_basin_volumes_Å3": {"La": 24.5, "Zn": 24.8, "Al": 19.9}}, "ground_state": {"method": "r²SCAN", "program": "our DFT code", "energy_above_hull_meV_per_atom": 73, "magnetic_order": "none"}, "run_times": {"this_property": ["Our DFT code, r²SCAN single point with Bader charges (16 atoms, 270 k-points): 13 s on 16 vCPUs (AMD EPYC)."]}}